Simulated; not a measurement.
{"formula": "C17H12O4", "space_group": "P-1", "property": "spin–orbit splittings at the band edges", "method": {"name": "r²SCAN with spin–orbit coupling", "program": "dft", "known_error": "In our tests on 11 semiconductors with no atom heavier than tellurium, r²SCAN's split-off energies were typically 5% under the measured ones (in Carrier and Wei, arXiv:cond-mat/0403409), while its gaps are usually too narrow, and its spin splittings have had only one test against measurement (Sakano et al., arXiv:1205.3005)."}, "notes": ["The bands, and so the gap, were made self-consistent with spin–orbit coupling, with no atom moved.", "The crystal has an inversion, which with time reversal keeps every level twofold, so no band's spins are split.", "Coordinates of k are in the reciprocal axes of the conventional cell.", "The remaining notes are on the crystal's structure and ground state.", "In a crystal of molecules, the gap in r²SCAN+rVV10 was typically 35 to 45% narrower than by G₀W₀ in our tests."], "structure": {"cell": {"a": 7.283, "b": 9.642, "c": 11.284, "alpha": 63.88, "beta": 77.18, "gamma": 63.06}, "sites": [["C", "2i", 0.1018, 0.3777, 0.3737], ["C", "2i", 0.106, 0.272, 0.5063], ["C", "2i", 0.2377, 0.4569, 0.323], ["C", "2i", 0.2404, 0.2504, 0.5902], ["C", "2i", 0.2415, 0.1452, 0.7316], ["C", "2i", 0.2442, 0.1542, 0.9365], ["C", "2i", 0.2506, 0.9, 0.9288], ["C", "2i", 0.253, 0.984, 0.7869], ["C", "2i", 0.247, 0.9921, 1.0034], ["C", "2i", 0.2468, 0.2447, 0.0053], ["C", "2i", 0.2518, 0.9183, 0.1416], ["C", "2i", 0.2493, 0.1676, 0.1423], ["C", "2i", 0.2518, 0.0061, 0.2104], ["C", "2i", 0.2565, 0.4133, 0.9378], ["C", "2i", 0.2822, 0.8842, 0.7086], ["C", "2i", 0.3738, 0.434, 0.4059], ["C", "2i", 0.3719, 0.3345, 0.5395], ["H", "2i", 0.0002, 0.7894, 0.4537], ["H", "2i", 0.0101, 0.5991, 0.6897], ["H", "2i", 0.14, 0.8745, 0.7046], ["H", "2i", 0.2381, 0.5361, 0.2188], ["H", "2i", 0.2389, 0.5931, 0.9798], ["H", "2i", 0.2528, 0.2354, 0.1963], ["H", "2i", 0.2574, 0.7913, 0.1908], ["H", "2i", 0.2562, 0.9503, 0.3173], ["H", "2i", 0.3377, 0.9378, 0.6081], ["H", "2i", 0.3927, 0.7547, 0.7572], ["H", "2i", 0.4835, 0.4915, 0.3649], ["H", "2i", 0.4724, 0.32, 0.6057], ["O", "2i", 0.2205, 0.4851, 0.0224], ["O", "2i", 0.2368, 0.2285, 0.8035], ["O", "2i", 0.2564, 0.7544, 0.9872], ["O", "2i", 0.2953, 0.4774, 0.8209]], "relaxed_in": "r²SCAN+rVV10", "starting_structure": "a measured one from the Crystallography Open Database"}, "values": {"r²SCAN_gap_without_the_coupling_eV": 2.79, "r²SCAN_gap_with_the_coupling_eV": 2.79, "valence_top_at": "zone-boundary point k = (0.5, 0.5, 0.5)", "conduction_bottom_at": "near k = (−0.02, 0.31, 0.54)", "valence_spin_splitting_meV": 0, "valence_spin_splitting_coefficient_α_eV_Å": 0, "conduction_spin_splitting_meV": 0, "conduction_spin_splitting_coefficient_α_eV_Å": 0}, "ground_state": {"method": "r²SCAN+rVV10", "program": "dft", "energy_above_hull_meV_per_atom": 208, "magnetic_order": "none"}, "notes_on_the_results": {"notes": ["Without the coupling, neither edge is a threefold level that lies clear of the other bands, so no split-off energy is given.", "The remaining notes are on the crystal's structure and ground state.", "Its volume ends 6% smaller than in the measured structure from which it began. The calculation leaves out thermal and zero-point expansion."]}, "run_times": {"this_property": ["r²SCAN single point, 2 runs (66 atoms): 11 s (18 k-points) and 26 s (60 k-points) on 16 vCPUs (Intel Xeon).", "r²SCAN single point with band energies, 3 runs (66 atoms, 18 k-points): from 19 s (bands at 30 k-points) to 46 s (bands at 86 k-points) on 16 vCPUs (Intel Xeon), summing to 87 s.", "r²SCAN+SOC single point with band energies (66 atoms, 18 k-points, with a search for the band edges over many further k-points): 37 s on 16 vCPUs (Intel Xeon).", "Together these used 43 vCPU-minutes."]}}